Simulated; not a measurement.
{"step": "CH3CO* → CH2CO* + H*", "covered_by": "Zn*, 16 in the cell, or 15.5 a nm²", "face": "Ir(111)", "about": "Part of a network of reactions for the thermal atomic layer deposition of Ir on itself. The slab was cut from the crystal at rev-vdW-DF2's lattice (a = 3.859 Å), and is 11.1 Å thick, with its lowest 67% of atoms held. In rev-vdW-DF2's tests of this slab with Cl, CO and an adatom, a finer k-mesh than the energies' moved an energy of adsorption by up to 0.02 eV (1.0%), a wider cell (where the site was the same) by 0.05 eV (2.3%), and more held layers by 0.06 eV (2.9%), where the percentages are of those energies' mean size.", "method": "Plane-wave PAW DFT in our DFT code. rev-vdW-DF2 made the structures and vibrations, from starts that learned potentials proposed, and r²SCAN+rVV10, optB88-vdW and RPBE are single points on those structures. optB88-vdW is close kin to rev-vdW-DF2, so their agreement shows little. RPBE has no dispersion, so it binds large fragments too weakly, to the slab and to each other. A star marks what is adsorbed. Energies are electronic, with no zero-point energy unless they say so. PET-MAD ran with D3 dispersion. The slab is Ir96, with its lowest 64 atoms held, in a cell of 1.03 nm² by 30 Å, with a dipole correction. Its k-mesh is 2×2 shifted for structures and 3×3 shifted for energies, which are extrapolated from a Gaussian smearing of 0.2 eV. Each energy had a search for lower electronic states. rev-vdW-DF2's also tested for a magnet, and the other methods have spin only where it found one. In a bond or a structure the slab's atoms are marked (s) and the layer's (l), and z is from the slab's highest atom under the layer alone. Atoms count as bonded within 1.22 times the sum of their covalent radii plus 0.1 Å, and hollows of different stacking aren't told apart. Wavenumbers are with the slab held still, so by the reduced mass the stretch of a bond to one of its atoms is too low, by up to about half where that atom is much the lighter. The layer is held still too, so the stretch of a heavy atom's bond to one of its light atoms can be several times too low. The layer serves as the surface. Its atoms stay near their places in the lowest arrangement found in which all touch the slab, and none of the slab's moves by over about 1.8 Å. Each energy is taken against that layer alone. Whatever the equation names is added to the whole layer. Whether such a layer would form, or last at a process's temperature, isn't tested here. Each reactant and product is at its lowest found, in a cell of its own with the whole layer.", "the_layer_alone_in_rev-vdW-DF2": {"copies_by_their_bonds": {"Zn to 3 Ir": 16}, "contacts_of_bonding_length_between_copies": {"Zn–Zn": 48}}, "search": "The learned potential PET-MAD began 18 scans and 40 guesses with the bonds half made, and refined the lowest. DFT tried 3 of its lowest paths, and a lower one may exist. Moves between sites are taken to be faster than the step.", "known_errors": ["Against 15 barriers of small molecules on Ru, Rh, Ir and NiAl, derived from measurements (three are those of functionals that match molecular beams, one of them RPBE), the mean absolute error was 0.41 eV (46% of the mean size) in rev-vdW-DF2, 0.50 (55%) in r²SCAN+rVV10, 0.35 (39%) in optB88-vdW and 0.16 (18%) in RPBE. On average rev-vdW-DF2 put the 7 from the gas 0.56 eV (77%) too low, the 5 splittings on the surface 0.29 eV (31%) too low and the 3 recombinations 0.28 eV (22%) too high. In rev-vdW-DF2, 29 differences between them of over 0.2 eV (0.87 on average) were 58% off, and 86% had the right sign. So rev-vdW-DF2 missed our pass mark (0.2 eV and 25%, with differences under 50% off and 85% right in sign). RPBE met it. Trends between faces are barely tested. No measured case had a halogen, a precursor or a large ligand, or was on Mo or a silicide.", "That check is of clean faces. Among spectators only two values were checked, water's binding among O on Ru and CO's barrier to burning among O on Rh (with 0.44 of a layer, against the measured 0.5), and the mean absolute error was 0.18 eV (20% of the mean size) in rev-vdW-DF2, 0.33 (37%) in r²SCAN+rVV10, 0.18 (21%) in optB88-vdW and 0.27 (30%) in RPBE. These are too few for a pass.", "A lower arrangement may exist. A fragment that is no step's reactant has seldom had such a start.", "Of 161 random states and tops on covered faces, a search twice as long from another seed found one lower by over 0.1 eV for 29 (18%), by 1.12 eV at most, and only a higher one for 25. It found one for 1 of the 2 that had none.", "In 14 random cases with no spin in the narrower cells, VASP's r²SCAN+rVV10 gave the saddles' heights over their two ends within 0.008 eV of this program's on average (1.0% of their mean size), and 0.04 eV at worst."], "outcome": "The top is a saddle that was converged on DFT's forces, with a negative curvature along its mode. DFT relaxations from its two sides gave the structures before and after it. Those could stop at 0.05 eV/Å, so either may be a shelf and no true minimum.", "top_above_the_reactants_eV": {"covered": {"rev-vdW-DF2": 1.63, "r²SCAN+rVV10": 1.66, "optB88-vdW": 1.64, "RPBE": 1.92, "range": "0.29 eV, 17% of their mean size (0.03 eV without RPBE)"}, "clean": {"rev-vdW-DF2": 0.95, "r²SCAN+rVV10": 0.88, "optB88-vdW": 1.08, "RPBE": 1.19}}, "top_above_the_products_eV": {"covered": {"rev-vdW-DF2": 0.52, "r²SCAN+rVV10": 0.69, "optB88-vdW": 0.49, "RPBE": 0.51, "range": "0.20 eV, 36% of their mean size (0.20 eV without RPBE)"}, "clean": {"rev-vdW-DF2": 0.72, "r²SCAN+rVV10": 0.76, "optB88-vdW": 0.75, "RPBE": 0.71}}, "reaction_energy_eV": {"covered": {"rev-vdW-DF2": 1.11, "r²SCAN+rVV10": 0.97, "optB88-vdW": 1.15, "RPBE": 1.41, "range": "0.44 eV, 38% of their mean size (0.18 eV without RPBE)", "signs": "agree"}, "clean": {"rev-vdW-DF2": 0.23, "r²SCAN+rVV10": 0.11, "optB88-vdW": 0.33, "RPBE": 0.49}}, "rise_of_the_top_from_the_clean_face_eV": {"rev-vdW-DF2": 2.19, "r²SCAN+rVV10": 2.33, "optB88-vdW": 2.01, "RPBE": 2.15, "range": "0.32 eV, 15% of their mean size (0.32 eV without RPBE)", "signs": "agree"}, "rates": {"about": "By transition-state theory, at kT/h over the highest in free energy of the top and the two sides, with no tunnelling, diffusion or count of equivalent paths. Where two fragments meet, a constant is per site, and is to be multiplied by both coverages. The adsorbate's atoms vibrate harmonically on a rigid slab, with imaginary modes and those under 50 cm⁻¹ raised to that, which understates the entropy of what is loosely bound. They leave out the layer's own vibrations and the entropy of its arrangements.", "°C": [200, 300, 400], "forward": {"rev-vdW-DF2_zero_point_change_to_the_top_eV": -0.2, "rev-vdW-DF2_prefactor_over_the_top_at_300_°C_per_s": "9.8e+11", "log10_rate_constant_per_s": {"rev-vdW-DF2": [-3.3, -0.6, 1.3], "r²SCAN+rVV10": [-3.6, -0.8, 1.1], "optB88-vdW": [-3.5, -0.7, 1.2], "RPBE": [-6.4, -3.1, -0.8], "range": [3.1, 2.5, 2.1], "range_without_RPBE": [0.3, 0.2, 0.2]}}, "backward": {"rev-vdW-DF2_zero_point_change_to_the_top_eV": -0.02, "rev-vdW-DF2_prefactor_over_the_top_at_300_°C_per_s": "7.9e+12", "log10_rate_constant_per_s": {"rev-vdW-DF2": [7.5, 8.5, 9.2], "r²SCAN+rVV10": [5.7, 7.0, 7.9], "optB88-vdW": [7.8, 8.8, 9.4], "RPBE": [7.7, 8.6, 9.3], "range": [2.1, 1.8, 1.5], "range_without_RPBE": [2.1, 1.8, 1.5]}}}, "in_rev-vdW-DF2": {"apart": {"CH3CO*": "C to 1 Zn; O to 1 Zn", "CH2CO*": "C to 1 Zn; C to 2 Zn; O to 1 Zn", "H*": "H to 3 Zn"}, "along_the_path": {"before": {"eV_against_the_top_on_the_structures_mesh": -1.63, "parting_C1–H2_Å": 1.1, "bonded": "C to 1 Zn; O to 1 Zn"}, "top": {"eV_against_the_top_on_the_structures_mesh": 0.0, "parting_C1–H2_Å": 1.8, "bonded": "H to 1 Zn; C to 1 Zn; O to 2 Zn"}, "after": {"eV_against_the_top_on_the_structures_mesh": -0.55, "parting_C1–H2_Å": 3.8, "bonded": "H to 2 Zn; C to 1 Zn; O to 2 Zn"}}, "at_the_top": {"bonds_to_the_slab_Å": {"H2–Zn(l)": [1.68], "C5–Zn(l)": [2.0], "O6–Zn(l)": [2.12, 2.13]}, "own_bonds_Å": {"C1–H3": 1.09, "C1–H4": 1.1, "C1–C5": 1.38, "C5–O6": 1.34}, "bader_charge_e": -0.89, "bader_charges_e": {"C1": -0.07, "H2": -0.12, "H3": 0.04, "H4": 0.04, "C5": 0.34, "O6": -1.12}, "work_function_eV": {"the_layer_alone": 4.69, "with_it": 4.63}, "wavenumbers_cm-1": "688i 139 143 219 267 287 434 453 562 755 791 958 1056 1116 1337 1469 3013 3124", "structure_Å": "C1 0.00 0.00 4.95; H2 -0.69 -1.20 3.80; H3 -0.96 0.48 5.14; H4 0.40 -0.67 5.72; C5 0.79 0.44 3.92; O6 2.00 -0.09 3.72; Zn(l) -1.15 -1.51 2.22; Zn(l) 0.10 1.17 2.19; Zn(l) 1.65 -1.51 2.17; Zn(l) 3.03 0.97 2.20"}}, "run_times": ["a search for a fragment's layers with the learned potential PET-MAD (118 atoms): 1,803 s on 16 vCPUs (AMD EPYC).", "anneals by molecular dynamics, and relaxations with a learned potential, and not DFT (112 atoms): 116 s on one shared H100.", "relaxations with a learned potential, and not DFT (112 atoms): 1 s on one shared H100.", "rev-vdW-DF2 relaxation of a slab in our DFT code, 3 runs (112 atoms): 71 to 147 s each on 16 vCPUs (AMD EPYC, Intel Xeon).", "rev-vdW-DF2 single point on a slab in our DFT code, with a search for lower electronic states, 4 runs (112 to 118 atoms): 49 to 754 s each on 16 vCPUs (AMD EPYC).", "a search for a fragment's poses with the learned potential PET-MAD (118 atoms): 802 s on 16 vCPUs (Intel Xeon).", "a search for a step's saddles with the learned potential PET-MAD (118 atoms): 1,030 s on 16 vCPUs (AMD EPYC).", "rev-vdW-DF2 search for a saddle and its ends in our DFT code, with the learned potential PET-MAD choosing the steps (118 atoms): 3,137 s on 16 vCPUs (Intel Xeon).", "r²SCAN+rVV10 single point on a slab in our DFT code, with a search for lower electronic states, 2 runs (112 to 118 atoms): 345 to 464 s each on 16 vCPUs (AMD EPYC, Intel Xeon).", "optB88-vdW single point on a slab in our DFT code, with a search for lower electronic states, 2 runs (112 to 118 atoms): 152 to 199 s each on 16 vCPUs (Intel Xeon).", "RPBE single point on a slab in our DFT code, with a search for lower electronic states, 2 runs (112 to 118 atoms): 77 to 221 s each on 16 vCPUs (AMD EPYC, Intel Xeon).", "rev-vdW-DF2 force constants of an adsorbate by finite differences in our DFT code (118 atoms): 3,970 s on 16 vCPUs (Intel Xeon)."]}